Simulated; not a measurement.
{"formula": "Na2CoPt2O6", "space_group": "C2/m", "property": "band gap", "method": {"name": "HSE06, without phonons or spin–orbit coupling, but for the values that name the coupling", "program": "dft", "known_error": "In our tests on 44 magnetic insulators of 3d metals, HSE06 missed the measured gap, mostly an edge of absorption, by 0.7 eV on average, and was usually too wide."}, "notes": ["The least direct gap is taken within one spin.", "HSE06's band edges were sought on its k-mesh, at points where the ground state's bands lie at or near their edges, and where its own levels pointed to a narrower gap. So a place that symmetry doesn't fix is usually taken from those bands, and is only rough.", "Excitations within a partly filled d shell can absorb light far below this gap.", "That is with the moments along c, and is only an estimate, since a magnet's band edges may be other states in the two methods.", "Coordinates of k are in the reciprocal axes of the conventional cell.", "The remaining notes are on the crystal's structure and ground state.", "r²SCAN+U can choose the wrong magnetic order, or give one to a crystal that really has none."], "caution": "The crystal's structure or ground state is in some doubt; see the notes after the results.", "structure": {"cell": {"a": 5.318, "b": 9.354, "c": 5.586, "beta": 108.26}, "sites": [["Na", "4g", 0, 0.1638, 0], ["Co", "2c", 0, 0, 0.5], ["Pt", "4h", 0, 0.3347, 0.5], ["O", "4i", 0.2738, 0, 0.3079], ["O", "8j", 0.2332, 0.1747, 0.6941]], "relaxed_in": "r²SCAN+U (U = 2.3 eV on Co)", "starting_structure": "a calculated one from the Alexandria database"}, "values": {"band_gap_eV": 3.11, "gap_type": "indirect", "valence_top_at": "Γ", "conduction_bottom_at": "near k = (0.7, 0, −0.32)", "least_direct_gap_eV": 3.24, "least_direct_gap_at": "near k = (0.7, 0, −0.32)", "band_gap_with_spin_orbit_eV": 3.14, "sizes_of_the_largest_moments_within_atomic_spheres_μB": {"Co": 2.61}}, "ground_state": {"method": "r²SCAN+U", "program": "dft", "energy_above_hull_meV_per_atom": 0, "band_gap_eV": 2.04, "band_gap_with_spin_orbit_eV": 2.07, "magnetic_order": "ferromagnetic", "kind_of_order_is_decided_in_this_method": false}, "notes_on_the_results": {"notes": ["Both edges belong to the minority spin.", "The gap with spin–orbit coupling is HSE06's, plus the 0.03 eV that the coupling adds to the gap in r²SCAN+U on this structure.", "The remaining notes are on the crystal's structure and ground state.", "The magnetic order is undecided, since the lowest states are too close to rank with confidence."]}, "run_times": {"this_property": ["HSE06 single point with band energies (11 atoms, 4×4×4 k-mesh, bands at 5 k-points, spin-polarised): 82 s on 16 vCPUs (AMD EPYC)."]}}